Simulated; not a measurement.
{"material": "Au(111) on Pt₂Si(100) (ThH₂ structure)", "family": "metal films on silicides and a germanide", "design": {"metal": "Au(111)", "substrate": "Pt2Si(100)"}, "interface": "Au(111) on Pt₂Si(100) (ThH₂ structure)", "metal_structure": "fcc", "model": "A clean film on a clean face, at 0 K. It is strained to a common cell with at least six of its atoms to a layer, and never to a smaller one or a multiple of that, even where the two lattices match, so it usually meets the face at many different sites. The work of adhesion is the work to part them, or twice the metal's surface energy if that is less. The contact angle follows from it by the Young–Dupré equation.", "method": "r²SCAN+rVV10 with PAW at 450 eV, in the DFT code. The learned potential PET-MAD searched for the face's reconstruction and the film's placing, and DFT relaxed the lowest that it found, with the ceramic's lower half held and the film's outer layers rigid. There is no dipole correction. Each material's crystal and surface energy, and an insulator's band edges, were calculated once beforehand, and aren't among this design's timed runs.", "check_against_measurements": {"summary": "No measurement of wetting was found for these crystals, so the values are unchecked. On insulating oxides and halides, the same method's changes were 0.73 J/m² off, against 0.84 for predicting none.", "properties": {}}, "work_of_adhesion_J_per_m2": 2.37, "work_to_part_J_per_m2": 2.37, "work_to_part_before_sides_relax_J_per_m2": 2.61, "work_to_part_by_PET_MAD_J_per_m2": 1.78, "contact_angle_degrees": 20, "metal_surface_energy_J_per_m2": 1.22, "ceramic_surface_energy_mean_of_both_faces_J_per_m2": 2.01, "first_layer_above_highest_ceramic_atom_angstrom": 2.28, "first_layer_to_nearest_ceramic_atom": {"Au–Pt": {"least_angstrom": 2.65, "mean_angstrom": 2.82}, "Au–Si": {"least_angstrom": 2.51, "mean_angstrom": 3.15}}, "in_the_top_angstrom_of_a_cell_of_the_bare_face": "1 Si and 2 Pt", "area_angstrom2": 116.7, "film_principal_strains": [0.0232, -0.0206], "angle_as_laid_between_film_shortest_in_plane_bond_and_face_shortest_repeat_degrees": 31.1, "k_mesh": [4, 2, 1], "crystals": ["Pt₂Si is indexed in I4/mmm, with a = 3.935 Å, c = 5.933 Å, as DFT relaxed it. It started from the Crystallography Open Database's entry 1539010, which PET-MAD relaxed first."], "structure_relaxed_by_PET_MAD": {"cell_angstrom": [[0.0, 5.933, 0.0], [-19.673, 0.0, 0.0], [0.0, 0.0, 28.63]], "elements": ["Pt", "Pt", "Pt", "Pt", "Pt", "Pt", "Pt", "Pt", "Pt", "Pt", "Si", "Si", "Si", "Si", "Si", "Pt", "Pt", "Pt", "Pt", "Pt", "Pt", "Pt", "Pt", "Pt", "Pt", "Si", "Si", "Si", "Si", "Si", "Pt", "Pt", "Pt", "Pt", "Pt", "Pt", "Pt", "Pt", "Pt", "Pt", "Si", "Si", "Si", "Si", "Si", "Pt", "Pt", "Pt", "Pt", "Pt", "Pt", "Pt", "Pt", "Pt", "Pt", "Si", "Si", "Si", "Si", "Si", "Pt", "Pt", "Pt", "Pt", "Pt", "Pt", "Pt", "Pt", "Pt", "Pt", "Si", "Si", "Si", "Si", "Si", "Au", "Au", "Au", "Au", "Au", "Au", "Au", "Au", "Au", "Au", "Au", "Au", "Au", "Au", "Au", "Au", "Au", "Au", "Au", "Au", "Au", "Au", "Au", "Au", "Au", "Au", "Au", "Au", "Au", "Au", "Au", "Au", "Au", "Au", "Au", "Au", "Au", "Au", "Au", "Au", "Au", "Au", "Au", "Au", "Au", "Au", "Au", "Au", "Au", "Au", "Au", "Au", "Au", "Au", "Au", "Au", "Au", "Au", "Au", "Au", "Au", "Au", "Au", "Au"], "positions_angstrom": [[-13.774, 4.548, 5.615], [-9.839, 4.548, 5.615], [-5.905, 4.548, 5.615], [-1.97, 4.548, 5.615], [-17.708, 4.548, 5.615], [-13.774, 1.379, 5.616], [-9.839, 1.379, 5.616], [-5.905, 1.379, 5.616], [-1.97, 1.379, 5.616], [-17.709, 1.379, 5.616], [-15.742, 5.931, 5.5], [-11.807, 5.931, 5.5], [-7.872, 5.931, 5.5], [-3.938, 5.931, 5.5], [-0.003, 5.931, 5.5], [-15.74, 1.495, 7.544], [-11.805, 1.495, 7.544], [-7.871, 1.495, 7.544], [-3.936, 1.495, 7.544], [-0.002, 1.495, 7.544], [-15.74, 4.436, 7.544], [-11.805, 4.436, 7.544], [-7.871, 4.436, 7.544], [-3.936, 4.436, 7.544], [-0.002, 4.436, 7.544], [-13.773, 2.966, 7.466], [-9.838, 2.966, 7.466], [-5.904, 2.966, 7.466], [-1.969, 2.966, 7.466], [-17.707, 2.966, 7.466], [-13.771, 4.45, 9.503], [-9.836, 4.45, 9.503], [-5.902, 4.45, 9.503], [-1.967, 4.45, 9.503], [-17.706, 4.45, 9.503], [-13.771, 1.483, 9.503], [-9.836, 1.483, 9.503], [-5.902, 1.483, 9.503], [-1.967, 1.483, 9.503], [-17.706, 1.483, 9.503], [-15.738, 0.0, 9.503], [-11.804, 0.0, 9.503], [-7.869, 0.0, 9.503], [-3.935, 0.0, 9.503], [0.0, 0.0, 9.503], [-15.734, 1.477, 11.52], [-11.804, 1.49, 11.489], [-7.867, 1.482, 11.485], [-3.938, 1.496, 11.43], [-0.0, 1.491, 11.474], [-15.735, 4.463, 11.521], [-11.804, 4.453, 11.491], [-7.87, 4.456, 11.484], [-3.938, 4.438, 11.432], [-0.001, 4.447, 11.473], [-13.774, 2.973, 11.59], [-9.834, 2.972, 11.554], [-5.912, 2.969, 11.52], [-1.963, 2.969, 11.505], [-17.696, 2.971, 11.567], [-13.756, 4.503, 13.54], [-9.803, 4.476, 13.491], [-5.866, 4.472, 13.457], [-2.008, 4.46, 13.453], [-17.762, 4.478, 13.503], [-13.756, 1.458, 13.544], [-9.804, 1.484, 13.493], [-5.86, 1.482, 13.464], [-2.014, 1.491, 13.458], [-17.757, 1.474, 13.507], [-15.761, 5.942, 13.562], [-11.774, 5.946, 13.483], [-7.823, 5.944, 13.483], [-3.929, 5.938, 13.388], [-0.074, 5.942, 13.44], [-18.937, 5.974, 15.842], [-36.078, 4.473, 15.881], [-23.785, 5.975, 15.9], [-21.379, 4.449, 16.11], [-18.912, 8.938, 15.716], [-36.084, 7.484, 15.89], [-28.563, 5.971, 15.843], [-26.147, 4.416, 16.077], [-23.661, 8.933, 14.964], [-21.38, 7.515, 16.112], [-33.657, 5.976, 16.053], [-31.207, 4.471, 15.685], [-28.678, 8.936, 15.817], [-26.151, 7.539, 16.077], [-33.66, 8.937, 15.932], [-31.209, 7.483, 15.674], [-19.592, 7.481, 18.32], [-36.844, 5.99, 18.328], [-24.524, 7.482, 18.359], [-22.1, 5.989, 18.411], [-19.594, 4.505, 18.323], [-36.835, 8.96, 18.308], [-29.486, 7.459, 18.235], [-27.03, 5.986, 18.368], [-24.523, 4.491, 18.359], [-22.102, 8.955, 18.428], [-34.383, 7.483, 18.355], [-31.904, 5.986, 18.313], [-29.486, 4.509, 18.24], [-27.044, 8.952, 18.4], [-34.384, 4.494, 18.353], [-31.89, 8.953, 18.261], [-20.411, 8.964, 20.763], [-17.952, 7.481, 20.763], [-25.33, 8.964, 20.763], [-22.87, 7.481, 20.763], [-20.411, 5.998, 20.763], [-17.952, 4.514, 20.763], [-30.248, 8.964, 20.763], [-27.789, 7.481, 20.763], [-25.33, 5.998, 20.763], [-22.87, 4.514, 20.763], [-35.166, 8.964, 20.763], [-32.707, 7.481, 20.763], [-30.248, 5.998, 20.763], [-27.789, 4.514, 20.763], [-35.166, 5.998, 20.763], [-32.707, 4.514, 20.763], [-18.772, 5.998, 23.13], [-35.986, 4.514, 23.13], [-23.69, 5.998, 23.13], [-21.231, 4.514, 23.13], [-18.772, 8.964, 23.13], [-35.986, 7.481, 23.13], [-28.608, 5.998, 23.13], [-26.149, 4.514, 23.13], [-23.69, 8.964, 23.13], [-21.231, 7.481, 23.13], [-33.527, 5.998, 23.13], [-31.068, 4.514, 23.13], [-28.608, 8.964, 23.13], [-26.149, 7.481, 23.13], [-33.527, 8.964, 23.13], [-31.068, 7.481, 23.13]]}, "structure_relaxed_by_DFT": {"cell_angstrom": [[0.0, 5.933, 0.0], [-19.673, 0.0, 0.0], [0.0, 0.0, 28.63]], "elements": ["Pt", "Pt", "Pt", "Pt", "Pt", "Pt", "Pt", "Pt", "Pt", "Pt", "Si", "Si", "Si", "Si", "Si", "Pt", "Pt", "Pt", "Pt", "Pt", "Pt", "Pt", "Pt", "Pt", "Pt", "Si", "Si", "Si", "Si", "Si", "Pt", "Pt", "Pt", "Pt", "Pt", "Pt", "Pt", "Pt", "Pt", "Pt", "Si", "Si", "Si", "Si", "Si", "Pt", "Pt", "Pt", "Pt", "Pt", "Pt", "Pt", "Pt", "Pt", "Pt", "Si", "Si", "Si", "Si", "Si", "Pt", "Pt", "Pt", "Pt", "Pt", "Pt", "Pt", "Pt", "Pt", "Pt", "Si", "Si", "Si", "Si", "Si", "Au", "Au", "Au", "Au", "Au", "Au", "Au", "Au", "Au", "Au", "Au", "Au", "Au", "Au", "Au", "Au", "Au", "Au", "Au", "Au", "Au", "Au", "Au", "Au", "Au", "Au", "Au", "Au", "Au", "Au", "Au", "Au", "Au", "Au", "Au", "Au", "Au", "Au", "Au", "Au", "Au", "Au", "Au", "Au", "Au", "Au", "Au", "Au", "Au", "Au", "Au", "Au", "Au", "Au", "Au", "Au", "Au", "Au", "Au", "Au", "Au", "Au", "Au", "Au"], "positions_angstrom": [[-13.774, 4.548, 5.615], [-9.839, 4.548, 5.615], [-5.905, 4.548, 5.615], [-1.97, 4.548, 5.615], [-17.708, 4.548, 5.615], [-13.774, 1.379, 5.616], [-9.839, 1.379, 5.616], [-5.905, 1.379, 5.616], [-1.97, 1.379, 5.616], [-17.709, 1.379, 5.616], [-15.742, 5.931, 5.5], [-11.807, 5.931, 5.5], [-7.872, 5.931, 5.5], [-3.938, 5.931, 5.5], [-0.003, 5.931, 5.5], [-15.74, 1.495, 7.544], [-11.805, 1.495, 7.544], [-7.871, 1.495, 7.544], [-3.936, 1.495, 7.544], [-0.002, 1.495, 7.544], [-15.74, 4.436, 7.544], [-11.805, 4.436, 7.544], [-7.871, 4.436, 7.544], [-3.936, 4.436, 7.544], [-0.002, 4.436, 7.544], [-13.773, 2.966, 7.466], [-9.838, 2.966, 7.466], [-5.904, 2.966, 7.466], [-1.969, 2.966, 7.466], [-17.707, 2.966, 7.466], [-13.771, 4.45, 9.503], [-9.836, 4.45, 9.503], [-5.902, 4.45, 9.503], [-1.967, 4.45, 9.503], [-17.706, 4.45, 9.503], [-13.771, 1.483, 9.503], [-9.836, 1.483, 9.503], [-5.902, 1.483, 9.503], [-1.967, 1.483, 9.503], [-17.706, 1.483, 9.503], [-15.738, 0.0, 9.503], [-11.804, 0.0, 9.503], [-7.869, 0.0, 9.503], [-3.935, 0.0, 9.503], [0.0, 0.0, 9.503], [-15.736, 1.485, 11.508], [-11.81, 1.498, 11.483], [-7.87, 1.489, 11.476], [-3.941, 1.504, 11.419], [-0.003, 1.495, 11.464], [-15.737, 4.456, 11.509], [-11.81, 4.446, 11.486], [-7.87, 4.447, 11.476], [-3.941, 4.424, 11.418], [-0.004, 4.438, 11.463], [-13.779, 2.972, 11.583], [-9.84, 2.971, 11.544], [-5.916, 2.965, 11.512], [-1.964, 2.965, 11.495], [-17.698, 2.968, 11.555], [-13.765, 4.511, 13.519], [-9.806, 4.488, 13.464], [-5.864, 4.468, 13.435], [-2.015, 4.453, 13.426], [-17.768, 4.486, 13.473], [-13.766, 1.444, 13.522], [-9.808, 1.465, 13.465], [-5.859, 1.468, 13.44], [-2.019, 1.479, 13.428], [-17.763, 1.455, 13.476], [-15.769, 5.939, 13.526], [-11.782, 5.944, 13.461], [-7.819, 5.938, 13.444], [-3.93, 5.928, 13.336], [-0.083, 5.935, 13.403], [-18.927, 5.974, 15.789], [-36.039, 4.479, 15.813], [-23.781, 5.987, 15.842], [-21.358, 4.451, 16.06], [-18.878, 8.939, 15.684], [-36.044, 7.473, 15.822], [-28.571, 5.969, 15.793], [-26.161, 4.426, 16.029], [-23.665, 8.93, 15.005], [-21.349, 7.519, 16.058], [-33.614, 5.968, 16.014], [-31.197, 4.464, 15.649], [-28.677, 8.934, 15.768], [-26.169, 7.541, 16.027], [-33.633, 8.931, 15.896], [-31.196, 7.469, 15.646], [-19.581, 7.478, 18.234], [-36.832, 5.984, 18.214], [-24.516, 7.487, 18.26], [-22.097, 5.989, 18.305], [-19.583, 4.5, 18.235], [-36.836, 8.954, 18.192], [-29.488, 7.454, 18.139], [-27.024, 5.984, 18.275], [-24.514, 4.49, 18.263], [-22.102, 8.954, 18.326], [-34.389, 7.479, 18.266], [-31.893, 5.983, 18.238], [-29.488, 4.508, 18.139], [-27.054, 8.951, 18.3], [-34.389, 4.484, 18.266], [-31.886, 8.948, 18.189], [-20.409, 8.96, 20.613], [-17.95, 7.476, 20.613], [-25.328, 8.96, 20.613], [-22.868, 7.476, 20.613], [-20.409, 5.993, 20.613], [-17.95, 4.51, 20.613], [-30.246, 8.96, 20.613], [-27.787, 7.476, 20.613], [-25.328, 5.993, 20.613], [-22.868, 4.51, 20.613], [-35.164, 8.96, 20.613], [-32.705, 7.476, 20.613], [-30.246, 5.993, 20.613], [-27.787, 4.51, 20.613], [-35.164, 5.993, 20.613], [-32.705, 4.51, 20.613], [-18.77, 5.993, 22.98], [-35.984, 4.51, 22.98], [-23.688, 5.993, 22.98], [-21.229, 4.51, 22.98], [-18.77, 8.96, 22.98], [-35.984, 7.476, 22.98], [-28.606, 5.993, 22.98], [-26.147, 4.51, 22.98], [-23.688, 8.96, 22.98], [-21.229, 7.476, 22.98], [-33.525, 5.993, 22.98], [-31.066, 4.51, 22.98], [-28.606, 8.96, 22.98], [-26.147, 7.476, 22.98], [-33.525, 8.96, 22.98], [-31.066, 7.476, 22.98]]}, "run_times": ["search of a film's placings with PET-MAD (139 atoms): 84 s on 16 vCPUs (AMD EPYC).", "r²SCAN+rVV10 relaxation of a slab, 5 runs (64 to 139 atoms): 68 to 620 s each on 16 vCPUs (AMD EPYC)."]}